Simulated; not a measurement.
{"formula": "FePdAu", "space_group": "I4mm", "property": "relaxed structure and formation energy", "method": {"name": "r²SCAN", "program": "dft", "known_error": "On magnetic metals in our tests, it missed measured formation enthalpies by 0.08 eV per atom and volumes by 2% on average. Its competing phases and elements may have used any of our builds. Put on one zero, their energies agreed within 0.13 meV per atom in nine of ten, but about one magnetic run in fifty ended in another state."}, "notes": ["A learned potential took the relaxation's first steps, and DFT finished it. No distortion of lower symmetry was looked for, except any that an order of spins or orbitals brings, so the crystal may be unstable against one.", "The values with spin–orbit coupling rest on a further run, with no atom moved and the spins started along c. All the others leave it out.", "The hull is built from a list of measured and predicted phases of these elements, in the same method. Most of those were relaxed by a learned potential and then loosely by DFT, which in a few left the potential's cell as it was.", "In our tests the cohesive energies of 22 transition metals missed by 0.4 eV per atom on average, and a compound carries its elements' errors in proportion.", "The states at the Fermi level are averaged over about 0.1 eV.", "The formation energy is relative to ferromagnetic bcc Fe, fcc Pd (ferromagnetic in r²SCAN, unlike the real metal; the moments lower that metal by about 10 meV per Pd atom) and fcc Au.", "Our list of phases has no other structure of this formula, so none was compared.", "r²SCAN puts the magnetic metals Cr, Fe and Co too low in energy beside many of their compounds, so one that has been made can seem unstable, most of all where that element is among its competing phases. In our tests, the formation energies of CoSb, Co₂P, Zr₂Co, HfCo₂, FeGe, FeSi and Cr₃Si lay about 0.1 to 0.2 eV per atom above measured ones, but those of Pt's alloys with Cr or Fe (CrPt₃, FePt, FePt₃ and Fe₃Pt) lay about as far below.", "r²SCAN can give a metal moments that are too large, or that the real one lacks, and can choose the wrong order."], "caution": "Some of these results are doubtful; see the notes after them.", "values": {"formation_energy_eV_per_atom": -0.066, "energy_above_hull_meV_per_atom": 44, "cohesive_energy_eV_per_atom": 4.13, "band_gap_eV": 0.0, "states_at_fermi_level_per_eV_per_atom": 0.73, "unenhanced_sommerfeld_coefficient_mJ_per_K2_per_mol_of_atoms": 1.72, "density_g_per_cm3": 13.25, "volume_Å3_per_atom": 15.01, "magnetic_order": "ferromagnetic", "kind_of_order_is_decided_in_this_method": false, "net_moment_μB_per_formula_unit": 3.52, "formation_energy_with_spin_orbit_eV_per_atom": -0.076, "band_gap_with_spin_orbit_eV": 0.0, "states_at_fermi_level_with_spin_orbit_per_eV_per_atom": 0.74, "dimensions_of_bonding": 3, "is_polar": true, "nearest_neighbours_Å": {"Fe–Pd": 2.63, "Fe–Au": 2.74}, "neighbours": {"Fe": "4 Pd at 2.63 Å, 4 Au at 2.74 Å and 4 Fe at 2.80 Å [cuboctahedron]", "Pd": "4 Fe at 2.63 Å, 4 Pd at 2.80 Å and 4 Au at 2.90 Å [cuboctahedron]", "Au": "4 Fe at 2.74 Å, 4 Au at 2.80 Å and 4 Pd at 2.90 Å [cuboctahedron]"}, "lowest_mixture_of_other_formulas": [{"formula": "FePd2Au", "space_group": "P4/mmm", "share_of_atoms": 0.513, "formation_energy_eV_per_atom": -0.16, "structure_is_from": "OQMD"}, {"formula": "Pd3Au8", "space_group": "C2/m", "share_of_atoms": 0.282, "formation_energy_eV_per_atom": -0.099, "structure_is_from": "Alexandria"}, {"formula": "Fe", "share_of_atoms": 0.205}], "energy_above_that_mixture_meV_per_atom": 44}, "structure": {"cell": {"a": 2.796, "c": 11.52}, "sites": [["Fe", "2a", 0, 0, 0], ["Pd", "2a", 0, 0, 0.349], ["Au", "2a", 0, 0, 0.665]], "relaxed_in": "r²SCAN", "before_relaxation": {"source": "a calculated one from the Alexandria database", "space_group": "I4mm", "cell": {"a": 2.838, "c": 11.4}, "sites": [["Fe", "2a", 0, 0, 0], ["Pd", "2a", 0, 0, 0.3502], ["Au", "2a", 0, 0, 0.6644]]}}, "notes_on_the_results": {"notes": ["The magnetic order is undecided, since the lowest states are too close to rank with confidence."]}, "run_times": {"relaxation_and_ground_state": ["The learned potential PET-OMat, first guess at the structure, which DFT may not use (3 atoms): 12 s on 4 vCPUs (AMD EPYC).", "r²SCAN single point, 10 runs: from 7 s (3 atoms, 243 k-points, spin-polarised) to 38 s (6 atoms, 900 k-points, spin-polarised) on 4 vCPUs, summing to 3.0 min.", "r²SCAN single point, 6 runs (spin-polarised): from 14 s (12 atoms, 288 k-points, light settings) to 32 s (12 atoms, 540 k-points) on 16 vCPUs (AMD EPYC), summing to 2.0 min.", "r²SCAN relaxation (3 atoms, 800 k-points, spin-polarised, 5 steps): 16 s on 4 vCPUs (AMD EPYC).", "r²SCAN relaxation, 5 runs (spin-polarised): from 15 s (6 atoms, 420 k-points, 5 steps) to 67 s (12 atoms, 225 k-points, 9 steps) on 16 vCPUs (AMD EPYC), summing to 2.5 min.", "r²SCAN single point with band energies (3 atoms, 4,608 k-points, bands at 387 k-points, spin-polarised): 42 s on 4 vCPUs (AMD EPYC).", "r²SCAN single point with density of states (3 atoms, 3,087 k-points, spin-polarised): 31 s on 4 vCPUs (AMD EPYC).", "r²SCAN+SOC single point with density of states (3 atoms, 3,087 k-points): 26 s on 16 vCPUs (AMD EPYC).", "Together these used 97 vCPU-minutes."]}}